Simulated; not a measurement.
{"formula": "KAuTe2", "space_group": "P4/mbm", "property": "effective masses", "method": {"name": "r²SCAN+rVV10 without spin–orbit coupling or phonons, as the bare bands' conductivity masses, averaged over each edge's carriers at 300 K", "program": "The DFT code and BoltzTraP2 26.3.1", "known_error": "In our tests against HSE06 with spin–orbit coupling, r²SCAN's mean masses were 8% off for the electrons of 12 semiconductors and 13% off for the holes of nine, which were mostly too light."}, "notes": ["A carrier's mass is the harmonic mean over directions.", "The distance to the next band is the least at one k-point, among the states within 0.1 eV of the edge.", "Spin–orbit coupling on its heavy atoms can change the masses markedly.", "Values are capped at 50 mₑ. A heavier mass is only rough, and the interpolation's noise can make it far too light.", "Coordinates of k are in the reciprocal axes of the conventional cell.", "The remaining notes are on the crystal's structure and ground state.", "Without spin–orbit coupling, a narrow gap in r²SCAN+rVV10 of a compound of Sb, Te, Hg or Tl can be too wide as well as too narrow."], "structure": {"cell": {"a": 8.104, "c": 3.979}, "sites": [["K", "2a", 0, 0, 0], ["Au", "2d", 0, 0.5, 0], ["Te", "4h", 0.1553, 0.6553, 0.5]], "relaxed_in": "r²SCAN+rVV10", "starting_structure": "a calculated one from the Alexandria database"}, "values": {"electron_mass_mₑ": 0.61, "electron_masses_by_direction_mₑ": {"in the ab plane": 2.8, "along c": 0.24}, "electron_density_of_states_mass_mₑ": 4.9, "effective_density_of_conduction_states_at_300_K_per_cm3": 2.7e+20, "conduction_bottom_at": "near k = (0.4, 0.39, 0.21)", "distance_to_the_next_conduction_band_eV": 0.0, "hole_mass_mₑ": 1.1, "hole_masses_by_direction_mₑ": {"in the ab plane": 0.74, "along c": "over 50"}, "hole_density_of_states_mass_mₑ": 3.1, "effective_density_of_valence_states_at_300_K_per_cm3": 1.4e+20, "valence_top_at": "Γ", "distance_to_the_next_valence_band_eV": 0.12}, "ground_state": {"method": "r²SCAN+rVV10", "program": "dft", "energy_above_hull_meV_per_atom": 0, "magnetic_order": "none"}, "notes_on_the_results": {"notes": ["Holes, whose edge lies at Γ: 0.74 mₑ in the ab plane and 50 along c, with a harmonic mean of 1.10. Their density-of-states mass, with all bands and valleys, is 3.09 mₑ. At the edge's own wavevector, the next band lies 0.18 eV lower. Among the states within 0.1 eV of the edge, that vertical distance falls to about 0.12 eV."]}, "run_times": {"this_property": ["r²SCAN+rVV10 single point with band energies, 2 runs (8 atoms, 80 k-points): 10 s (bands at 1 k-point) and 15 s (bands at 33 k-points) on 4 vCPUs (AMD EPYC).", "r²SCAN+rVV10 single point with band energies, 5 runs (8 atoms, 80 k-points): from 8 s (bands at 251 k-points) to 16 s (bands at 320 k-points) on 16 vCPUs (AMD EPYC), summing to 62 s.", "BoltzTraP2, band interpolation and Boltzmann transport (8 atoms, 5 bands, 680 irreducible k-points): 12 s on 4 vCPUs (Intel Xeon).", "Together these used 19 vCPU-minutes."]}}